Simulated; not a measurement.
{"step": "cyclo[CCHCHCHCHCH]* + O* → cyclo[CCHCHCCHCH]* + OH*", "face": "W(110)", "about": "Part of a network of reactions for the thermal atomic layer deposition of W on itself. The slab was cut from the crystal at rev-vdW-DF2's lattice (a = 3.172 Å), and is 6.7 Å thick, with its lowest 50% of atoms held. In rev-vdW-DF2's tests of this slab with Cl, CO and an adatom, a finer k-mesh than the energies' moved an energy of adsorption by up to 0.04 eV (2.1%), a wider cell (where the site was the same) by 0.010 eV (0.5%), and more held layers by 0.02 eV (0.8%), where the percentages are of those energies' mean size.", "method": "Plane-wave PAW DFT in our DFT code. rev-vdW-DF2 made the structures and vibrations, from starts that learned potentials proposed, and r²SCAN+rVV10, optB88-vdW and RPBE are single points on those structures. optB88-vdW is close kin to rev-vdW-DF2, so their agreement shows little, and RPBE has no dispersion, so it binds large fragments too weakly. A star marks what is adsorbed. Each fragment is alone in its cell on a clean face, where a film that grows is crowded and rough. Energies are electronic, with no zero-point energy unless they say so. The slab is W64, with its lowest 32 atoms held, in a cell of 1.14 nm² by 22.5 Å, with a dipole correction. Its k-mesh is 3×3 for structures and 3×3 for energies, which are extrapolated from a Gaussian smearing of 0.2 eV. Each energy had a search for lower electronic states. rev-vdW-DF2's also tested for a magnet, and the other methods have spin only where it found one. Wavenumbers are with the slab held still, so by the reduced mass the stretch of a bond to one of its atoms is too low, by up to about half where that atom is much the lighter. Reactants and products are each at their lowest found, and apart, from runs that aren't among those timed here. Atoms count as bonded within 1.22 times the sum of their covalent radii plus 0.1 Å, and hollows of different stacking aren't told apart.", "search": "The learned potential PET-MAD began 18 scans and 40 guesses with the bonds half made, and refined the lowest, which it also tried at 24 other places. Another learned potential climbed from 32 copies of the lowest tops. DFT tried 2 of the lowest paths, and a lower one may exist. Moves between sites and conformers are taken to be faster than the step. One calculator jumped between all these structures, which is the likely cause of any warning on its trajectory's energy.", "known_errors": ["Against 15 barriers of small molecules on Ru, Rh, Ir and NiAl, derived from measurements (three are those of functionals that match molecular beams, one of them RPBE), the mean absolute error was 0.41 eV (46% of the mean size) in rev-vdW-DF2, 0.50 (55%) in r²SCAN+rVV10, 0.35 (39%) in optB88-vdW and 0.16 (18%) in RPBE. On average rev-vdW-DF2 put the 7 from the gas 0.56 eV (77%) too low, the 5 splittings on the surface 0.29 eV (31%) too low and the 3 recombinations 0.28 eV (22%) too high. In rev-vdW-DF2, 29 differences between them of over 0.2 eV (0.87 on average) were 58% off, and 86% had the right sign. So rev-vdW-DF2 missed our pass mark (0.2 eV and 25%, with differences under 50% off and 85% right in sign). RPBE met it. Trends between faces are barely tested. No measured case had a halogen, a precursor or a large ligand, or was on Mo or a silicide.", "A random 162 steps were searched again on PET-MAD alone, about three times as hard and from another seed. In rev-vdW-DF2 its top was over 0.1 eV lower (about 14% of a typical barrier) in 24, and that much higher in 11. Only 10 of the lower ones were converged saddles that lead to the products, and those were at most 0.5 eV lower.", "As a test of the program alone, VASP made r²SCAN+rVV10 single points on the same structures for 1099 steps of smaller fragments without spin. Its barriers differed from our DFT code's by a mean 0.004 eV (0.6% of their mean size), and by at most 0.03."], "outcome": "The top is a saddle that was converged on DFT's forces, with a negative curvature along its mode. DFT relaxations from its two sides gave the structures before and after it. Those could stop at 0.05 eV/Å, so either may be a shelf and no true minimum.", "top_above_the_reactants_eV": {"rev-vdW-DF2": 1.58, "r²SCAN+rVV10": 1.6, "optB88-vdW": 1.73, "RPBE": 1.69, "range": "0.15 eV, 9% of their mean size (0.15 eV without RPBE)"}, "reaction_energy_eV": {"rev-vdW-DF2": 1.18, "r²SCAN+rVV10": 1.14, "optB88-vdW": 1.3, "RPBE": 1.25, "range": "0.16 eV, 13% of their mean size (0.16 eV without RPBE)", "signs": "agree"}, "rates": {"about": "By transition-state theory, at kT/h over the highest in free energy of the top and the two sides, with no tunnelling, diffusion or count of equivalent paths. Where two fragments meet, a constant is per site, and is to be multiplied by both coverages. The adsorbate's atoms vibrate harmonically on a rigid slab, with imaginary modes and those under 50 cm⁻¹ raised to that, which understates the entropy of what is loosely bound.", "°C": [200, 300, 400], "forward": {"rev-vdW-DF2_zero_point_change_to_the_top_eV": -0.16, "rev-vdW-DF2_prefactor_over_the_top_at_300_°C_per_s": "3.4e+12", "log10_rate_constant_per_s": {"rev-vdW-DF2": [-2.7, 0.0, 1.9], "r²SCAN+rVV10": [-2.9, -0.2, 1.7], "optB88-vdW": [-4.3, -1.3, 0.8], "RPBE": [-3.8, -0.9, 1.1], "range": [1.6, 1.3, 1.1], "range_without_RPBE": [1.6, 1.3, 1.1]}}, "backward": {"rev-vdW-DF2_zero_point_change_to_the_top_eV": -0.12, "rev-vdW-DF2_prefactor_over_the_top_at_300_°C_per_s": "3.8e+12", "log10_rate_constant_per_s": {"rev-vdW-DF2": [9.5, 10.1, 10.5], "r²SCAN+rVV10": [8.9, 9.5, 10.0], "optB88-vdW": [9.2, 9.8, 10.2], "RPBE": [9.1, 9.7, 10.2], "range": [0.6, 0.6, 0.5], "range_without_RPBE": [0.6, 0.6, 0.5]}}}, "in_rev-vdW-DF2": {"apart": {"cyclo[CCHCHCHCHCH]*": "C to 3 W; C to 1 W (×5)", "O*": "O to 3 W", "cyclo[CCHCHCCHCH]*": "C to 2 W (×2); C to 1 W (×4)", "OH*": "O to 3 W"}, "along_the_path": {"before": {"eV_against_the_top_on_the_structures_mesh": -1.41, "parting_C6–H7_Å": 1.1, "forming_H7–O12_Å": 2.18, "bonded": "C to 2 W (×3); C to 1 W (×3); O to 3 W"}, "top": {"eV_against_the_top_on_the_structures_mesh": 0.0, "parting_C6–H7_Å": 1.63, "forming_H7–O12_Å": 1.16, "bonded": "C to 3 W; C to 1 W (×4); C to 2 W; H to 1 W; O to 3 W"}, "after": {"eV_against_the_top_on_the_structures_mesh": -0.29, "parting_C6–H7_Å": 2.69, "forming_H7–O12_Å": 0.98, "bonded": "C to 3 W; C to 1 W (×4); C to 2 W; O to 2 W"}}, "at_the_top": {"bonds_to_the_slab_Å": {"C1–W(s)": [2.14, 2.37, 2.6], "C2–W(s)": [2.27], "C4–W(s)": [2.24], "C6–W(s)": [2.21, 2.39], "H7–W(s)": [2.12], "C8–W(s)": [2.4], "C10–W(s)": [2.21], "O12–W(s)": [2.07, 2.16, 2.38]}, "own_bonds_Å": {"C1–C2": 1.49, "C2–C4": 1.44, "C4–C6": 1.47, "C6–C8": 1.5, "C1–C10": 1.48, "C8–C10": 1.43, "H7–O12": 1.16}, "bader_charge_e": -2.31, "bader_charges_e": {"C1": -0.53, "C2": -0.21, "C4": -0.17, "C6": -0.54, "C8": -0.18, "C10": -0.19, "O12": -1.16}, "work_function_eV": {"clean": 5.02, "with_it": 4.47}, "d_band_centre_of_the_bonded_atoms_when_clean_eV": 0.0, "largest_move_of_a_slab_atom_Å": 0.11, "wavenumbers_cm-1": "1062i 134 171 217 302 315 367 377 403 462 483 502 578 589 604 707 760 776 793 900 918 930 963 1040 1083 1110 1169 1236 1253 1266 1294 1447 2953 2988 3046 3078", "structure_Å": "C1 0.00 0.00 1.69; C2 -1.39 -0.26 2.13; H3 -1.99 0.56 2.56; C4 -1.76 -1.64 2.31; H5 -2.72 -1.93 2.75; C6 -0.78 -2.63 1.85; H7 -1.60 -4.04 1.91; C8 0.65 -2.32 2.17; H9 1.27 -3.08 2.67; C10 1.01 -0.94 2.24; H11 1.90 -0.58 2.75; O12 -2.38 -4.74 1.42; W(s) -1.64 -1.25 0.11; W(s) 0.25 1.38 0.07; W(s) 1.17 -1.27 0.07; W(s) -0.64 -3.88 0.03; W(s) -2.50 -6.42 0.07; W(s) -3.54 -3.80 -0.02"}}, "run_times": ["a search for a fragment's poses with the learned potential PET-MAD (75 atoms): 342 s on 16 vCPUs (Intel Xeon).", "a search for a step's saddles with the learned potential PET-MAD (76 atoms): 417 s on 16 vCPUs (AMD EPYC).", "rev-vdW-DF2 search for a saddle and its ends in our DFT code, with the learned potential PET-MAD choosing the steps (76 atoms): 2,960 s on 16 vCPUs (Intel Xeon).", "rev-vdW-DF2 relaxation of a slab in our DFT code (64 atoms): 78 s on 16 vCPUs (Intel Xeon).", "rev-vdW-DF2 single point on a slab in our DFT code, with a search for lower electronic states, 3 runs (64 to 76 atoms): 35 to 698 s each on 16 vCPUs (AMD EPYC, Intel Xeon).", "r²SCAN+rVV10 single point on a slab in our DFT code, with a search for lower electronic states, 2 runs (64 to 76 atoms): 196 to 302 s each on 16 vCPUs (Intel Xeon).", "optB88-vdW single point on a slab in our DFT code, with a search for lower electronic states, 2 runs (64 to 76 atoms): 75 to 117 s each on 16 vCPUs (AMD EPYC).", "RPBE single point on a slab in our DFT code, with a search for lower electronic states, 2 runs (64 to 76 atoms): 36 to 65 s each on 16 vCPUs (AMD EPYC, Intel Xeon).", "searches for saddles and their ends with a learned potential, and not DFT (76 atoms): 18 s on one shared H100.", "rev-vdW-DF2 force constants of an adsorbate by finite differences in our DFT code, 2 runs (76 atoms): 1,359 to 1,629 s each on 16 vCPUs (Intel Xeon)."]}